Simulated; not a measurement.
{"formula": "ZrTi2Pt9", "space_group": "P4/mmm", "property": "relaxed structure and formation energy", "method": {"name": "r²SCAN", "program": "our DFT code", "known_error": "On alloys and other crystals with few anions or none in our tests, it missed measured formation enthalpies by 0.05 eV per atom and volumes by 1.5% on average. Its competing phases and elements may have used any of our builds. Put on one zero, their energies agreed within 0.13 meV per atom in nine of ten, but about one magnetic run in fifty ended in another state."}, "notes": ["A learned potential took the relaxation's first steps, and DFT finished it. No distortion of lower symmetry was looked for, except any that an order of spins or orbitals brings, so the crystal may be unstable against one.", "The values with spin–orbit coupling rest on a further run, with no atom moved. All the others leave it out. In our tests on six compounds, our DFT code and VASP differed by 0.01 eV per atom on average in the coupling's effect on the formation energy.", "The hull is built from a list of measured and predicted phases of these elements, in the same method. Most of those were relaxed by a learned potential and then loosely by DFT, which in a few left the potential's cell as it was.", "In our tests the cohesive energies of 22 transition metals missed by 0.4 eV per atom on average, and a compound carries its elements' errors in proportion.", "The states at the Fermi level are averaged over about 0.1 eV.", "A label such as Pt1 counts that element's sites, in the structure's order.", "The formation energy is relative to ω-Zr (lower in r²SCAN than its usual form), ω-Ti (lower in r²SCAN than its usual form) and fcc Pt."], "structure": {"cell": {"a": 3.956, "c": 11.864}, "sites": [["Zr", "1a", 0, 0, 0], ["Ti", "2g", 0, 0, 0.3361], ["Pt", "1c", 0.5, 0.5, 0], ["Pt", "2e", 0, 0.5, 0.5], ["Pt", "2h", 0.5, 0.5, 0.3363], ["Pt", "4i", 0, 0.5, 0.1728]], "relaxed_in": "r²SCAN", "before_relaxation": {"source": "a calculated one from the Alexandria database", "space_group": "P4/mmm", "cell": {"a": 3.987, "c": 11.939}, "sites": [["Zr", "1a", 0, 0, 0], ["Ti", "2g", 0, 0, 0.3361], ["Pt", "1c", 0.5, 0.5, 0], ["Pt", "2e", 0, 0.5, 0.5], ["Pt", "2h", 0.5, 0.5, 0.3365], ["Pt", "4i", 0, 0.5, 0.1732]]}}, "values": {"formation_energy_eV_per_atom": -0.974, "energy_above_hull_meV_per_atom": 12, "cohesive_energy_eV_per_atom": 6.49, "band_gap_eV": 0.0, "states_at_fermi_level_per_eV_per_atom": 0.17, "unenhanced_sommerfeld_coefficient_mJ_per_K2_per_mol_of_atoms": 0.39, "density_g_per_cm3": 17.37, "volume_Å3_per_atom": 15.47, "magnetic_order": "none", "formation_energy_with_spin_orbit_eV_per_atom": -0.951, "band_gap_with_spin_orbit_eV": 0.0, "states_at_fermi_level_with_spin_orbit_per_eV_per_atom": 0.17, "dimensions_of_bonding": 3, "is_polar": false, "nearest_neighbours_Å": {"Pt–Pt": 2.77, "Ti–Pt": 2.77, "Zr–Pt": 2.8}, "neighbours": {"Zr": "12 Pt (4 at 2.80 and 8 at 2.85 Å) [cuboctahedron]", "Ti": "12 Pt (8 at 2.77 and 4 at 2.80 Å) [cuboctahedron]", "Pt1": "4 Zr at 2.80 Å and 8 Pt at 2.85 Å [cuboctahedron]", "Pt2": "8 Pt (4 at 2.77 and 4 at 2.80 Å) and 4 Ti at 2.77 Å [cuboctahedron]", "Pt3": "8 Pt at 2.77 Å and 4 Ti at 2.80 Å [cuboctahedron]", "Pt4": "2 Ti at 2.77 Å, 8 Pt (2 at 2.77, 4 at 2.80 and 2 at 2.85 Å) and 2 Zr at 2.85 Å [cuboctahedron]"}, "shortest_distances_of_other_pairs_Å": {"Ti–Ti": 3.89, "Zr–Zr": 3.96, "Zr–Ti": 3.99}, "lowest_mixture_of_other_formulas": [{"formula": "TiPt3", "space_group": "P-3m1", "share_of_atoms": 0.667, "formation_energy_eV_per_atom": -0.921, "structure_is_from": "the Materials Project"}, {"formula": "ZrPt3", "space_group": "P6_3/mmc", "share_of_atoms": 0.333, "formation_energy_eV_per_atom": -1.119, "structure_is_from": "the Materials Project"}], "energy_above_that_mixture_meV_per_atom": 12}, "notes_on_the_results": {"notes": ["Another structure of this formula, one built by analogy in space group R-3m, lies 5 meV per atom above the crystal, which counts as a tie, and has nearly the same volume.", "No lower state came from starting with parallel or opposed spins."]}, "run_times": {"relaxation_and_ground_state": ["The learned potential PET-MAD, first guess at the structure, which DFT may not use (12 atoms): 40 s on 4 vCPUs (Intel Xeon).", "Our DFT code, r²SCAN single point, 10 runs (12 atoms): from 10 s (243 k-points, light settings) to 51 s (243 k-points, spin-polarised, light settings) on 4 vCPUs, summing to 4.0 min.", "Our DFT code, r²SCAN single point, 4 runs (24 atoms, spin-polarised, light settings): from 10 s (100 k-points) to 24 s (128 k-points) on 16 vCPUs (AMD EPYC), summing to 65 s.", "Our DFT code, r²SCAN relaxation (12 atoms, 196 k-points, 4 steps): 10 s on 16 vCPUs (AMD EPYC).", "Our DFT code, r²SCAN single point with band energies (12 atoms, 256 k-points, bands at 126 k-points): 12 s on 16 vCPUs (Intel Xeon).", "Our DFT code, r²SCAN single point with density of states (12 atoms, 128 k-points, 1,024-point k-mesh for the density of states): 13 s on 16 vCPUs (AMD EPYC).", "Our DFT code, r²SCAN+SOC single point with density of states (12 atoms, 128 k-points, 1,024-point k-mesh for the density of states): 24 s on 16 vCPUs (AMD EPYC).", "Together these used 52 vCPU-minutes."]}}